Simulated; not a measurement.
{"formula": "C12H12Br2CdN2", "space_group": "C2/c", "property": "relaxed structure and formation energy", "method": {"name": "r²SCAN+rVV10", "program": "dft", "known_error": "On molecular and organic crystals with hydrogen in our tests, none with a Hubbard U, it put 14 formation energies 0.1 eV per atom below their measured enthalpies, and made volumes 5% too small, on average. Its competing phases and elements may have used any of our builds. Put on one zero, their energies agreed within 0.13 meV per atom in nine of ten, but about one magnetic run in fifty ended in another state."}, "notes": ["A learned potential took the relaxation's first steps, and DFT finished it. No distortion of lower symmetry was looked for, except any that an order of spins or orbitals brings, so the crystal may be unstable against one.", "The hull is built from a list of measured and predicted phases of these elements, in the same method. Most of those were relaxed by a learned potential and then loosely by DFT, which in a few left the potential's cell as it was.", "The formation energy leaves out zero-point energy, which matters with so much hydrogen.", "An organic compound can lie far above the hull and still keep, since its bonds change only over high barriers.", "The groups are judged by their atoms' distances, and leave out bonds to metals.", "A label such as H1 counts that element's sites, in the structure's order.", "The formation energy is relative to N₂ molecules, H₂ molecules, hcp Cd, graphite and solid Br₂.", "Our list of phases has no other structure of this formula, so none was compared.", "The gap in r²SCAN+rVV10 is typically 20 to 30% too narrow, by our tests."], "structure": {"cell": {"a": 19.199, "b": 9.57, "c": 7.3, "beta": 103.14}, "sites": [["N", "8f", 0.0632, 0.2157, 0.38], ["H", "8f", 0.0484, 0.1334, 0.837], ["H", "8f", 0.146, 0.3256, 0.5443], ["H", "8f", 0.1647, 0.1219, 0.0545], ["H", "8f", 0.2404, 0.0733, 0.8323], ["H", "8f", 0.2425, 0.2755, 0.2885], ["H", "8f", 0.2196, 0.4428, 0.3594], ["Cd", "4e", 0, 0.4162, 0.25], ["C", "8f", 0.0349, 0.0916, 0.3183], ["C", "8f", 0.0709, 0.032, 0.882], ["C", "8f", 0.1271, 0.2214, 0.4991], ["C", "8f", 0.1371, 0.0253, 0.0051], ["C", "8f", 0.1678, 0.1038, 0.5645], ["C", "8f", 0.24, 0.1159, 0.6932], ["Br", "8f", 0.0876, 0.4041, 0.9765]], "relaxed_in": "r²SCAN+rVV10", "before_relaxation": {"source": "a measured one from the Crystallography Open Database", "space_group": "C2/c", "cell": {"a": 19.637, "b": 9.656, "c": 7.485, "beta": 104.76}, "sites": [["N", "8f", 0.0622, 0.2226, 0.3802], ["H", "8f", 0.0506, 0.1067, 0.8473], ["H", "8f", 0.1435, 0.3157, 0.5435], ["H", "8f", 0.1577, 0.096, 0.0591], ["H", "8f", 0.2282, 0.1739, 0.8175], ["H", "8f", 0.2355, 0.3221, 0.3463], ["H", "8f", 0.2465, 0.4639, 0.2556], ["Cd", "4e", 0, 0.4218, 0.25], ["C", "8f", 0.0341, 0.0994, 0.3208], ["C", "8f", 0.0701, 0.0211, 0.8882], ["C", "8f", 0.1249, 0.2292, 0.5036], ["C", "8f", 0.134, 0.0147, 0.0143], ["C", "8f", 0.1633, 0.1106, 0.5747], ["C", "8f", 0.2337, 0.126, 0.7097], ["Br", "8f", 0.0843, 0.4021, 0.9786]]}}, "values": {"formation_energy_eV_per_atom": -0.155, "energy_above_hull_meV_per_atom": 150, "cohesive_energy_eV_per_atom": 4.79, "band_gap_eV": 2.8, "gap_is_direct": true, "least_direct_gap_eV": 2.8, "density_g_per_cm3": 2.32, "volume_Å3_per_atom": 11.26, "magnetic_order": "none", "covalent_groups_of_non_metals_per_formula_unit": {"C12H12N2": 1}, "dimensions_of_bonding": 1, "is_polar": false, "nearest_neighbours_Å": {"H–C": 1.08, "N–C": 1.33, "C–C": 1.38, "N–Cd": 2.35, "Cd–Br": 2.69}, "neighbours": {"N": "2 C at 1.33 and 1.34 Å (120° apart) and 1 Cd at 2.35 Å", "H1, H2, H3, H4, H5 and H6": "1 C at 1.08 to 1.09 Å", "Cd": "2 N at 2.35 Å (71° apart) and 4 Br (2 at 2.69 and 2 at 2.89 Å) [CdN₂Br₄ octahedron, angles 71 to 101°]", "C1": "1 N at 1.34 Å and 2 C at 1.40 and 1.48 Å", "C2 and C4": "1 H at 1.08 to 1.09 Å and 2 C at 1.38 to 1.40 Å (C–C–C 119 to 120°)", "C3": "1 H at 1.09 Å, 1 N at 1.33 Å and 1 C at 1.39 Å (N–C–C 124°)", "C5": "3 C (2 at 1.39 and 1 at 1.49 Å)", "C6": "3 H at 1.09 Å and 1 C at 1.49 Å", "Br": "2 Cd at 2.69 and 2.89 Å (91° apart)"}, "shortest_distances_of_other_pairs_Å": {"Cd–C": 3.19, "Cd–Cd": 3.99}, "lowest_mixture_of_other_formulas": [{"formula": "Cd(NH3)2Br2", "space_group": "C2/m", "share_of_atoms": 0.379, "formation_energy_eV_per_atom": -0.63, "structure_is_by_analogy": true}, {"formula": "C", "share_of_atoms": 0.362}, {"formula": "CH4", "space_group": "I-43m", "share_of_atoms": 0.259, "formation_energy_eV_per_atom": -0.258, "structure_is_from": "the Materials Project"}], "energy_above_that_mixture_meV_per_atom": 150}, "measured": ["The calculation began from the structure of COD 2235316 (Acta Crystallographica E, 2012, doi:10.1107/S1600536812023860)."], "notes_on_the_results": {"notes": ["Through its 2 N and 4 Br, Cd shares edges with 2 Cd. That count leaves out C.", "The strongest bonds, judged by their lengths, form chains, and the shortest contact between those is H–H at 2.44 Å. Between atoms other than H it is C–C at 3.33 Å.", "No moments survive from a start with parallel spins.", "The band gap is direct, at the zone-boundary point k = (1, 0, 0). Here k is in the reciprocal axes of the conventional cell."]}, "run_times": {"relaxation_and_ground_state": ["The learned potential PET-MAD, first guess at the structure, which DFT may not use (58 atoms): 29 s on 4 vCPUs (AMD EPYC).", "r²SCAN+rVV10 single point (58 atoms, 16 k-points, spin-polarised): 15 s on 16 vCPUs (AMD EPYC).", "r²SCAN+rVV10 relaxation, 2 runs (58 atoms): 20 s (60 k-points, 2 steps) and 68 s (16 k-points, 24 steps) on 16 vCPUs (AMD EPYC).", "r²SCAN+rVV10 single point with band energies, 2 runs (58 atoms, 16 k-points): 8 s (bands at 5 k-points) and 21 s (bands at 47 k-points) on 16 vCPUs (AMD EPYC).", "Together these used 37 vCPU-minutes."]}}